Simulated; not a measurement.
{"formula": "CdZnGe2As4", "space_group": "I-4", "property": "relaxed structure and formation energy", "method": {"name": "r²SCAN", "program": "dft", "known_error": "On compounds other than oxides and halides in our tests, it missed measured formation enthalpies by 0.06 eV per atom and volumes by 1.6% on average. Its competing phases and elements may have used any of our builds. Put on one zero, their energies agreed within 0.13 meV per atom in nine of ten, but about one magnetic run in fifty ended in another state."}, "notes": ["A learned potential took the relaxation's first steps, and DFT finished it. No distortion of lower symmetry was looked for, except any that an order of spins or orbitals brings, so the crystal may be unstable against one.", "The hull is built from a list of measured and predicted phases of these elements, in the same method. Most of those were relaxed by a learned potential and then loosely by DFT, which in a few left the potential's cell as it was.", "A label such as Ge1 counts that element's sites, in the structure's order.", "The formation energy is relative to hcp Cd, hcp Zn, diamond Ge and black As (not its usual form).", "Our list of phases has no other structure of this formula, so none was compared."], "caution": "Some of these results are doubtful; see the notes after them.", "values": {"formation_energy_eV_per_atom": -0.179, "energy_above_hull_meV_per_atom": 10, "cohesive_energy_eV_per_atom": 2.9, "band_gap_eV": 0.32, "gap_is_direct": true, "least_direct_gap_eV": 0.32, "density_g_per_cm3": 5.41, "volume_Å3_per_atom": 23.88, "magnetic_order": "none", "dimensions_of_bonding": 3, "is_polar": false, "nearest_neighbours_Å": {"Ge–As": 2.44, "Zn–As": 2.48, "Cd–As": 2.61}, "neighbours": {"Cd": "4 As at 2.61 Å [CdAs₄ tetrahedron]", "Zn": "4 As at 2.48 Å [ZnAs₄ tetrahedron, angles 107 to 114°]", "Ge1": "4 As at 2.44 Å [GeAs₄ tetrahedron]", "Ge2": "4 As at 2.45 Å [GeAs₄ tetrahedron]", "As": "2 Ge at 2.44 and 2.45 Å, 1 Zn at 2.48 Å and 1 Cd at 2.61 Å"}, "lowest_mixture_of_other_formulas": [{"formula": "CdGeAs2", "space_group": "I-42d", "share_of_atoms": 0.5, "formation_energy_eV_per_atom": -0.151, "structure_is_from": "the Materials Project"}, {"formula": "ZnGeAs2", "space_group": "I-42d", "share_of_atoms": 0.5, "formation_energy_eV_per_atom": -0.229, "structure_is_from": "the Materials Project"}], "energy_above_that_mixture_meV_per_atom": 10}, "structure": {"cell": {"a": 5.818, "c": 11.29}, "sites": [["Cd", "2a", 0, 0, 0], ["Zn", "2c", 0, 0.5, 0.25], ["Ge", "2b", 0, 0, 0.5], ["Ge", "2d", 0, 0.5, 0.75], ["As", "8g", 0.2352, 0.2386, 0.6298]], "relaxed_in": "r²SCAN", "before_relaxation": {"source": "a calculated one from the Open Quantum Materials Database", "space_group": "I-4", "cell": {"a": 5.921, "c": 11.386}, "sites": [["Cd", "2a", 0, 0, 0], ["Zn", "2c", 0, 0.5, 0.25], ["Ge", "2b", 0, 0, 0.5], ["Ge", "2d", 0, 0.5, 0.75], ["As", "8g", 0.2357, 0.2393, 0.6298]]}}, "notes_on_the_results": {"notes": ["With a gap as narrow as this crystal's, r²SCAN can put the wrong valley lowest, as it does in Ge.", "Through its 4 As, Cd shares corners with 4 Zn and 8 Ge. Through its 4 As, Zn shares corners with 4 Cd and 8 Ge. Through its 4 As, each Ge shares corners with 4 Cd, 4 Zn and 4 Ge (Ge–As–Ge 112°).", "No moments survive from a start with parallel spins.", "The band gap is direct, at Γ.", "In r²SCAN, a gap as narrow as this crystal's is often half the real one, or less."]}, "run_times": {"relaxation_and_ground_state": ["The learned potential PET-MAD, first guess at the structure, which DFT may not use (8 atoms): 11 s on 4 vCPUs (AMD EPYC).", "r²SCAN single point, 5 runs (8 atoms): from 11 s (75 k-points, light settings) to 19 s (256 k-points) on 4 vCPUs, summing to 75 s.", "r²SCAN relaxation (8 atoms, 5×5×5 k-mesh, 4 steps): 20 s on 4 vCPUs (AMD EPYC).", "r²SCAN single point with band energies, 3 runs (8 atoms, 128 k-points): from 11 s (bands at 3 k-points) to 26 s (bands at 97 k-points) on 4 vCPUs (Intel Xeon Platinum 8488C), summing to 49 s.", "Together these used 10 vCPU-minutes."]}}